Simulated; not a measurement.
{"formula": "Ir", "space_group": "Fm-3m", "property": "dilute substitutional solute", "of": {"solute": "Cr"}, "method": {"name": "r²SCAN supercell, relaxed in a fixed cell and corrected for its strain", "program": "dft", "known_error": "In pure non-magnetic metals, plain r²SCAN missed 22 measured heats of solution by 0.13 eV on average and up to 0.5, 32 changes of volume by 0.6 Å³ and up to 3.8, with transition metals' the worst, and 18 bindings with a vacancy by 0.07 eV and up to 0.2, and all three heats at saturation were 0.3 to 0.7 eV too high."}, "notes": ["One atom of Cr took the place of one of Ir in a supercell of 48 atoms that repeats every 9.4 Å, and the atoms were relaxed in the fixed cell.", "No site between the atoms was calculated. Each relaxation kept its starting symmetry, so a lower form with less would have been missed. Zero-point motion and the entropy of vibrations are left out.", "The values leave out spin–orbit coupling."], "caution": "The crystal's structure or ground state is in some doubt; see the notes after the results.", "values": {"replaces": "Ir", "heat_of_solution_from_its_element_eV": -0.88, "heat_of_solution_at_saturation_eV": 0.24, "change_of_volume_Å3_per_solute_atom": -1.6, "solute_moment_μB": 2.3}, "structure": {"cell": {"a": 3.844}, "sites": [["Ir", "4a", 0, 0, 0]], "relaxed_in": "r²SCAN", "starting_structure": "a measured one from the Crystallography Open Database"}, "ground_state": {"method": "r²SCAN", "program": "dft", "energy_above_hull_meV_per_atom": 0, "magnetic_order": "none"}, "notes_on_the_results": {"notes": ["Its heat of solution is −0.88 eV, counted from antiferromagnetic bcc Cr (space group Im-3m), so dissolving it gives off heat. At saturation the heat is 0.24 eV, with a chemical potential, counted from the element at 0 K, of −1.12 eV for Cr, in equilibrium with solid CrIr₇ from Alexandria. That heat depends on how stable solid CrIr₇ really is, for which only a predicted structure was used. The higher that is, the less dissolves. r²SCAN puts the magnetic metal Cr too low in energy beside many of its compounds, so a heat that is counted from it may be some tenths of an eV too high, above all where the solute loses its moment.", "Relaxing moves the nearest atoms: 12 Ir by 0.02 Å inwards on average. By the cell's stress and the host's bulk modulus, each atom of Cr would shrink the crystal by 1.6 Å³, or 11% of a mean atom's volume. The Cr has a moment of 2.29 μB. A real solute's may fluctuate or be screened, which this calculation can't show, and its size and heat depend on it. The cell has a net moment of 1.21 μB, along the solute's.", "The remaining notes are on the crystal's structure and ground state.", "Learned potentials relaxed some other structures of this formula and put them higher, and DFT didn't calculate them, so one may still be lower."]}, "run_times": {"this_property": ["Choice of a supercell: 4 s on 16 vCPUs (AMD EPYC).", "r²SCAN single point, 3 runs (1 atom, 10,368 k-points): 27 to 28 s each on 4 vCPUs (AMD EPYC), summing to 82 s.", "r²SCAN single point, 2 runs (48 atoms, spin-polarised): 58 s (3×3×3 k-mesh) and 6.5 min (6×6×6 k-mesh) on 16 vCPUs (AMD EPYC).", "r²SCAN relaxation in a fixed cell, 3 runs (48 atoms, 3×3×3 k-mesh, 4 steps): from 27 s to 85 s (spin-polarised) on 16 vCPUs (AMD EPYC), summing to 3.1 min.", "Together these used 2.9 vCPU-hours.", "Its runs, timed or not, include those on the perfect crystal, but not any shared ones behind its elements' energies and its competing phases."]}}